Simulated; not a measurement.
{"formula": "HfZrO4", "space_group": "P-1", "property": "phonon-limited carrier mobility", "of": {"carriers": "holes"}, "method": {"name": "Iterated Boltzmann equation with all phonons and electron–phonon matrix elements in PBEsol at the structure given, dipoles and quadrupoles included, on bands that our own script fitted to HSE06's, without spin–orbit coupling", "program": "ABINIT 10.8.3, and our DFT code for HSE06's bands", "known_error": "It leaves out defects, dopants, polarons and two-phonon scattering, and our tests, in which ten mobilities came out 0.7 to 3.2 times those measured, had no carriers as slow as these."}, "notes": ["The mobility is the ordered model's. Order can split the bands' edges, and scattering by disorder is left out, so the disordered alloy's may be several times lower.", "The conductivity mass is the harmonic mean over three axes.", "Values without an axis are means over directions.", "The acoustic phonons' share is that of the resistivity's mean over directions, on the coarser mesh of wavevectors.", "The remaining notes are on the crystal's structure and ground state.", "The gap in r²SCAN is typically 20 to 30% too narrow, by our tests."], "values": {"drift_mobility_300K_cm2_per_V_s": 5.2, "principal_drift_mobility_300K_cm2_per_V_s": [0.97, 6.6, 8.0], "weighted_mobility_300K_cm2_per_V_s": 35, "diffusion_coefficient_300K_cm2_per_s": 0.13, "momentum_relaxation_time_300K_fs": 7.3, "acoustic_branches_share_of_resistance_to_nearest_5_percent": 15, "conductivity_mass_300K_in_electron_masses": 2.5, "principal_conductivity_mass_300K_in_electron_masses": [1.5, 2.1, 16], "density_of_states_mass_of_all_valleys_300K_in_electron_masses": 3.6, "effective_density_of_states_300K_1e19_per_cm3": 17, "modelled_seebeck_coefficient_at_1e18_per_cm3_300K_microvolt_per_K": 610, "modelled_highest_power_factor_300K_microwatt_per_cm_K2": 4.1, "electronic_permittivity": 4.4, "static_permittivity": 19.7, "highest_phonon_energy_meV": 100}, "structure": {"cell": {"a": 5.134, "b": 5.204, "c": 5.313, "alpha": 89.89, "beta": 80.57, "gamma": 89.85}, "sites": [["Hf", "2i", 0.223, 0.4588, 0.2084], ["Zr", "2i", 0.2246, 0.0427, 0.7095], ["O", "2i", 0.0505, 0.7553, 0.9783], ["O", "2i", 0.052, 0.7404, 0.4781], ["O", "2i", 0.429, 0.1673, 0.3436], ["O", "2i", 0.4319, 0.3343, 0.8448]], "relaxed_in": "r²SCAN", "starting_structure": "an ordered model of a disordered alloy, made by putting other elements into a structure from the Materials Project or the Crystallography Open Database and relaxing it with the learned potential PET-OMat"}, "ground_state": {"method": "r²SCAN", "program": "our DFT code", "energy_above_hull_meV_per_atom": 0, "magnetic_order": "none"}, "notes_on_the_results": {"notes": ["The holes lie in one valley at Γ.", "The permittivities are PBEsol's, with its gap widened by 1.65 eV, as much as HSE06 widens it between PBEsol's edges. With so large a part from the lattice, this calculation tends to overstate the static permittivity, sometimes twofold or more. 1/ε∞ − 1/ε₀, together with the polar phonons' energy, sets how strongly those of long wavelength scatter. At shorter wavelengths the scattering keeps more of PBEsol's own screening.", "The Seebeck coefficient and the power factor are from a model with these carriers alone, in which the conductivity is a power of the energy, fitted to the Boltzmann equation's solution. The power factor is the highest within the doping that the model covers, at about 2 × 10²⁰ per cm³. The model leaves out scattering by dopants, screening by their carriers, and phonon drag. In our tests on 19 samples of seven crystals, within the doping that it covers, the model gave 0.3 to 1.4 times the measured Seebeck coefficients, and typically 0.8 times. It gave 1.2 to 6 times four measured power factors. Whether a crystal with so wide a gap can be doped that far isn't calculated. With a third as many wavevectors the power factor is 13% higher.", "With PBEsol's own bands (conductivity mass 2.5 mₑ) and electronic permittivity (5.1), the mobility would be about the same. With a third as many wavevectors for the carriers, the mobility is 9% higher, so a finer mesh would probably lower it further. That is for the mean. The coarser mesh gives principal values of 1, 7.3 and 8.6.", "The holes are scattered so strongly that they may be trapped as polarons and hop. Their mobility would then be far lower than the one calculated."]}, "run_times": {"this_property": ["ABINIT, PBEsol search for band valleys with its ground state (12 atoms): 13 min on 32 vCPUs (AMD EPYC).", "ABINIT, PBEsol DFPT electron–phonon coupling with its ground state and iterative Boltzmann mobilities (12 atoms, 3×3×3 q-mesh, k-meshes up to 8×20×14 near the band edge): 5.2 h on 60 vCPUs (AMD EPYC)."]}}